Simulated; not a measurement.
{"material": "amorphous Al₂Si₂O₇ on Si", "family": "amorphous insulators on silicon, germanium and other cubic channels", "design": {"channel": "Si", "host": "Si", "guest": "Al", "share": 0.5, "nitrogen": 0}, "what": "one cell of amorphous Al₂Si₂O₇", "formula": "Al22O77Si22", "method": "Quenched from the melt with the learned potential PET-MAD, which also gave the vibrations, and relaxed with its cell in r²SCAN (our DFT code). The gap with vibrations is from one snapshot, so its difference from the gap at rest is noisy. A gap is at Γ. It passes over one filled level for every 20 anions, and up to as many empty ones that are spread over fewer than ten atoms. The optical permittivity is from r²SCAN in VASP.", "check_against_measurements": {"summary": "This method failed its check, against internal photoemission from one group on 12 channels and photoemission from seven groups on silicon. Between channels, a change in the insulator's conduction edge over the channel's valence edge was 0.68 eV off (root mean square), where 0.5 was allowed and predicting no change gives 0.70. A change of insulator was 0.69 eV off for electrons, against 0.64, and 0.87 for holes, against 0.92. Without silica, both were about twice as far off as predicting no change. Against internal photoemission, the conduction edges of insulators other than silica lay 0.5 eV too low on silicon, on average, and 0.5 eV too high on germanium. Barriers for holes were 0.7 eV too high on average, and Al₂O₃'s and HfO₂'s on silicon 0.9 to 2.3 eV too high. Nine of the alloy channels weren't compared, SiGe among them. The channel's gap, which the barrier for electrons subtracts, is unchecked, as are the density, the permittivity and the bonds.", "properties": {}}, "caveats": ["By our own rule, a cell is partly crystallised if its cations' strongest Bragg peak is over half a perfect crystal's. Glassy ones have 0.15 to 0.4 of it, and some lie between.", "The hybrid's gaps of these glasses can miss those of real films by about 2 eV either way. Silica's is 9.9 eV against a measured 8.9 (Afanas'ev and Stesmans, 2000)."], "quench_ps": 13.8, "partly_crystallised": false, "density_g_cm3": 2.467, "optical_permittivity_zz": 2.344, "gap_ev": {"r2scan": 4.843, "hse06": 5.933, "dielectric_dependent_pbe0": 8.478, "dielectric_dependent_pbe0_with_vibrations": 8.279}, "cations": {"Al": {"anions_around": 4.273, "median_bond_angstrom": 1.786}, "Si": {"anions_around": 4.0, "median_bond_angstrom": 1.616}}, "largest_force_left_ev_angstrom": 0.04, "structure_from_learned_potential": {"lattice_angstrom": [[11.82, 0.0, 0.0], [0.0, 11.82, 0.0], [0.0, 0.0, 11.82]], "sites_fractional": [["O", 0.5412, 0.8563, 0.3006], ["O", 0.8917, 0.0952, 0.8851], ["O", 0.8248, 0.5154, 0.6546], ["Si", 0.5342, 0.7153, 0.6519], ["Si", 0.4477, 0.1425, 0.1877], ["Si", 0.9334, 0.0317, 0.531], ["Al", 0.5537, 0.871, 0.8037], ["O", 0.558, 0.4483, 0.403], ["O", 0.8703, 0.7032, 0.1879], ["O", 0.6935, 0.1548, 0.8081], ["Si", 0.2239, 0.2808, 0.1898], ["Al", 0.6981, 0.1703, 0.1159], ["O", 0.101, 0.691, 0.343], ["Si", 0.485, 0.5977, 0.065], ["O", 0.8732, 0.9201, 0.0195], ["O", 0.5126, 0.1347, 0.9264], ["Al", 0.0038, 0.2817, 0.7302], ["O", 0.2749, 0.4802, 0.7181], ["Al", 0.9195, 0.7762, 0.0697], ["O", 0.0241, 0.6846, 0.5484], ["O", 0.9513, 0.3828, 0.0303], ["Al", 0.8045, 0.3727, 0.651], ["Al", 0.4568, 0.5513, 0.4919], ["O", 0.8443, 0.0638, 0.4286], ["Al", 0.0064, 0.3557, 0.4704], ["O", 0.7775, 0.5167, 0.0142], ["Al", 0.1642, 0.7459, 0.227], ["O", 0.1705, 0.3079, 0.0705], ["O", 0.6813, 0.3338, 0.5796], ["O", 0.6321, 0.0606, 0.6459], ["O", 0.3077, 0.8103, 0.2605], ["O", 0.2224, 0.9715, 0.1073], ["Al", 0.5528, 0.1051, 0.7836], ["O", 0.5155, 0.4994, 0.1647], ["O", 0.0689, 0.9392, 0.9189], ["O", 0.5078, 0.7312, 0.7845], ["O", 0.958, 0.8962, 0.5438], ["Al", 0.1528, 0.103, 0.3931], ["O", 0.4705, 0.9871, 0.7732], ["O", 0.2693, 0.1304, 0.4815], ["O", 0.9693, 0.7141, 0.9438], ["O", 0.5075, 0.2347, 0.4553], ["Al", 0.2071, 0.4256, 0.4102], ["Si", 0.5744, 0.9658, 0.5635], ["Si", 0.3533, 0.4192, 0.6268], ["Si", 0.5673, 0.5327, 0.2876], ["O", 0.9666, 0.0047, 0.2559], ["Si", 0.6093, 0.3239, 0.4645], ["O", 0.6942, 0.579, 0.2746], ["O", 0.8586, 0.3058, 0.7819], ["O", 0.3682, 0.5814, 0.9934], ["O", 0.5715, 0.1958, 0.1843], ["Si", 0.0585, 0.7212, 0.8434], ["O", 0.3328, 0.2857, 0.6308], ["Si", 0.538, 0.0249, 0.0014], ["Al", 0.727, 0.8981, 0.969], ["Si", 0.7662, 0.6304, 0.6896], ["O", 0.8899, 0.6052, 0.3845], ["O", 0.3171, 0.4774, 0.4928], ["O", 0.7451, 0.6293, 0.8244], ["O", 0.068, 0.8156, 0.1279], ["O", 0.6763, 0.0419, 0.0416], ["O", 0.9321, 0.3083, 0.3558], ["Si", 0.9674, 0.0167, 0.9691], ["Al", 0.2085, 0.2167, 0.5912], ["O", 0.1113, 0.1937, 0.6941], ["O", 0.0209, 0.0943, 0.0653], ["O", 0.0352, 0.8103, 0.74], ["O", 0.1491, 0.1784, 0.2541], ["O", 0.1467, 0.307, 0.4817], ["O", 0.7137, 0.9214, 0.8174], ["Si", 0.7151, 0.6262, 0.9555], ["O", 0.2111, 0.6389, 0.1378], ["O", 0.8071, 0.1668, 0.2271], ["O", 0.8754, 0.0703, 0.6482], ["Si", 0.2376, 0.6181, 0.009], ["Al", 0.1537, 0.8724, 0.0164], ["O", 0.7582, 0.275, 0.015], ["O", 0.7429, 0.7698, 0.3627], ["Al", 0.4465, 0.7511, 0.2672], ["O", 0.4813, 0.46, 0.6126], ["O", 0.5791, 0.8486, 0.6353], ["O", 0.1686, 0.5122, 0.9527], ["O", 0.1755, 0.9819, 0.3117], ["O", 0.7395, 0.9628, 0.2577], ["Al", 0.0933, 0.0426, 0.1848], ["Al", 0.8032, 0.2143, 0.8823], ["O", 0.3983, 0.072, 0.3], ["Si", 0.0195, 0.6254, 0.4263], ["Al", 0.1578, 0.4913, 0.7985], ["Al", 0.4139, 0.1206, 0.4486], ["Al", 0.087, 0.3833, 0.9821], ["O", 0.454, 0.0025, 0.5204], ["O", 0.0459, 0.0975, 0.4915], ["O", 0.705, 0.2944, 0.3707], ["Si", 0.6664, 0.8809, 0.3437], ["Al", 0.3024, 0.9584, 0.2379], ["O", 0.1889, 0.7379, 0.9338], ["O", 0.4423, 0.6819, 0.5597], ["Si", 0.8232, 0.3989, 0.061], ["O", 0.9426, 0.3353, 0.5985], ["O", 0.2341, 0.3867, 0.2743], ["O", 0.5626, 0.8952, 0.9597], ["O", 0.0771, 0.3693, 0.8309], ["O", 0.8403, 0.7417, 0.6578], ["Al", 0.76, 0.0387, 0.7313], ["Si", 0.8017, 0.6653, 0.2971], ["O", 0.4754, 0.6225, 0.3467], ["O", 0.749, 0.7506, 0.007], ["O", 0.4781, 0.7138, 0.1313], ["Si", 0.8148, 0.2949, 0.295], ["O", 0.7951, 0.384, 0.1938], ["O", 0.6613, 0.9478, 0.4611], ["Si", 0.9657, 0.784, 0.6227], ["Si", 0.8459, 0.0412, 0.295], ["O", 0.07, 0.4936, 0.4364], ["O", 0.4496, 0.0273, 0.1075], ["O", 0.6456, 0.6393, 0.625], ["O", 0.584, 0.5955, 0.9731], ["O", 0.3515, 0.2334, 0.1627], ["O", 0.078, 0.6077, 0.7746]]}, "structure_after_r2scan": {"lattice_angstrom": [[11.642, -0.143, -0.257], [-0.143, 11.883, 0.276], [-0.257, 0.276, 11.901]], "sites_fractional": [["O", 0.5437, 0.8623, 0.3044], ["O", 0.8773, 0.0893, 0.8814], ["O", 0.8097, 0.5125, 0.6667], ["Si", 0.5227, 0.7158, 0.6542], ["Si", 0.4497, 0.1425, 0.1811], ["Si", 0.9367, 0.0306, 0.5384], ["Al", 0.5434, 0.8724, 0.7992], ["O", 0.5567, 0.4476, 0.4122], ["O", 0.8698, 0.6952, 0.1851], ["O", 0.6886, 0.1605, 0.7962], ["Si", 0.2287, 0.2808, 0.1947], ["Al", 0.7012, 0.1674, 0.112], ["O", 0.1053, 0.6994, 0.3475], ["Si", 0.487, 0.6019, 0.0752], ["O", 0.8674, 0.9142, 0.0208], ["O", 0.5073, 0.1304, 0.9097], ["Al", 0.0131, 0.286, 0.731], ["O", 0.2735, 0.4752, 0.7153], ["Al", 0.9136, 0.7683, 0.0635], ["O", 0.0278, 0.6868, 0.5507], ["O", 0.9538, 0.3836, 0.024], ["Al", 0.808, 0.372, 0.6509], ["Al", 0.4628, 0.5525, 0.5033], ["O", 0.8481, 0.0767, 0.4347], ["Al", 0.009, 0.363, 0.4728], ["O", 0.7793, 0.514, 0.999], ["Al", 0.1631, 0.742, 0.225], ["O", 0.1708, 0.3074, 0.0745], ["O", 0.689, 0.3254, 0.5724], ["O", 0.6365, 0.0568, 0.6392], ["O", 0.3111, 0.8066, 0.251], ["O", 0.2175, 0.9771, 0.109], ["Al", 0.5476, 0.1046, 0.7699], ["O", 0.5044, 0.5002, 0.1768], ["O", 0.0606, 0.946, 0.9182], ["O", 0.4982, 0.7302, 0.7852], ["O", 0.9521, 0.8943, 0.5406], ["Al", 0.1528, 0.0901, 0.3943], ["O", 0.4619, 0.9872, 0.7583], ["O", 0.2736, 0.1307, 0.4795], ["O", 0.9641, 0.7117, 0.9402], ["O", 0.5082, 0.2307, 0.4497], ["Al", 0.2119, 0.4241, 0.4093], ["Si", 0.5832, 0.9603, 0.5584], ["Si", 0.355, 0.4149, 0.6322], ["Si", 0.5644, 0.5333, 0.2969], ["O", 0.9737, 0.0199, 0.2712], ["Si", 0.6121, 0.3204, 0.4583], ["O", 0.6953, 0.5726, 0.2798], ["O", 0.8669, 0.3014, 0.7798], ["O", 0.3656, 0.601, 0.0036], ["O", 0.5767, 0.1949, 0.1761], ["Si", 0.0563, 0.721, 0.8448], ["O", 0.3352, 0.2812, 0.6358], ["Si", 0.5335, 0.0266, 0.9952], ["Al", 0.7178, 0.8947, 0.9694], ["Si", 0.7558, 0.629, 0.689], ["O", 0.8942, 0.6041, 0.3883], ["O", 0.3233, 0.4735, 0.4953], ["O", 0.7281, 0.6372, 0.8196], ["O", 0.065, 0.8135, 0.1245], ["O", 0.6744, 0.0419, 0.0396], ["O", 0.9294, 0.3175, 0.3596], ["Si", 0.9585, 0.0141, 0.9693], ["Al", 0.2085, 0.2098, 0.5888], ["O", 0.1137, 0.1964, 0.6947], ["O", 0.0105, 0.0909, 0.0659], ["O", 0.0339, 0.8112, 0.7391], ["O", 0.1543, 0.1744, 0.2563], ["O", 0.1469, 0.3077, 0.4823], ["O", 0.7053, 0.9243, 0.82], ["Si", 0.7087, 0.6241, 0.9506], ["O", 0.2008, 0.6329, 0.1423], ["O", 0.8092, 0.174, 0.2292], ["O", 0.881, 0.0621, 0.6534], ["Si", 0.2321, 0.6234, 0.0156], ["Al", 0.1492, 0.8787, 0.017], ["O", 0.7592, 0.2728, 0.0082], ["O", 0.7482, 0.767, 0.3536], ["Al", 0.4531, 0.7528, 0.2687], ["O", 0.4851, 0.4606, 0.6273], ["O", 0.5735, 0.8473, 0.6393], ["O", 0.1723, 0.5149, 0.9553], ["O", 0.1809, 0.9749, 0.3148], ["O", 0.7437, 0.9707, 0.2658], ["Al", 0.0937, 0.0446, 0.1854], ["Al", 0.7991, 0.2148, 0.8781], ["O", 0.4015, 0.0683, 0.2927], ["Si", 0.0268, 0.6287, 0.4309], ["Al", 0.1647, 0.4966, 0.8003], ["Al", 0.4153, 0.1155, 0.4401], ["Al", 0.0904, 0.3846, 0.9811], ["O", 0.4637, 0.9934, 0.5014], ["O", 0.0577, 0.0888, 0.5021], ["O", 0.6991, 0.303, 0.3582], ["Si", 0.6741, 0.8796, 0.3476], ["Al", 0.3029, 0.9556, 0.2388], ["O", 0.1839, 0.7444, 0.9391], ["O", 0.4276, 0.6801, 0.5621], ["Si", 0.825, 0.3975, 0.0516], ["O", 0.9485, 0.35, 0.6009], ["O", 0.2393, 0.384, 0.2775], ["O", 0.5524, 0.8969, 0.9574], ["O", 0.0852, 0.3711, 0.8326], ["O", 0.8389, 0.734, 0.6523], ["Al", 0.7635, 0.0421, 0.7368], ["Si", 0.8039, 0.662, 0.2961], ["O", 0.4819, 0.6255, 0.3551], ["O", 0.7455, 0.7459, 0.0028], ["O", 0.4986, 0.7151, 0.141], ["Si", 0.8127, 0.3018, 0.2908], ["O", 0.7979, 0.3871, 0.1829], ["O", 0.6778, 0.9297, 0.4705], ["Si", 0.9651, 0.781, 0.6204], ["Si", 0.8503, 0.0524, 0.3037], ["O", 0.0794, 0.4988, 0.4385], ["O", 0.4466, 0.0334, 0.0991], ["O", 0.6329, 0.6424, 0.6202], ["O", 0.5797, 0.5897, 0.982], ["O", 0.3571, 0.2392, 0.1663], ["O", 0.0812, 0.6114, 0.7794]]}, "run_times": ["r²SCAN and HSE06 on the channel's crystal in our DFT code (8 atoms): 26 s on 16 vCPUs (Intel Xeon).", "melt, quench and vibrations of the glass with PET-MAD, 6 runs (121 atoms): 1,973 to 2,787 s each on 4 vCPUs (AMD EPYC).", "r²SCAN relaxation of the glass in our DFT code, 6 runs (121 atoms): 88 to 274 s each on 16 vCPUs (AMD EPYC).", "levels of the glass in our DFT code, once with HSE06 and twice with dielectric-dependent PBE0, 6 runs (121 atoms): 221 to 248 s each on 16 vCPUs (AMD EPYC).", "melt and quench of the insulator on the channel with PET-MAD, 10 runs (236 atoms): 491 to 3,204 s each on 16 vCPUs (AMD EPYC, Intel Xeon).", "r²SCAN relaxation of the stack in our DFT code, 10 runs (236 atoms): 77 to 493 s each on 16 vCPUs (AMD EPYC, Intel Xeon)."]}